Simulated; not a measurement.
{"material": "RuAl(110) on Si-ended Mo₃Si(110) (A15 structure)", "family": "metal films on silicides and a germanide", "design": {"metal": "RuAl(110)", "substrate": "Mo3Si(110):Si"}, "interface": "RuAl(110) on Si-ended Mo₃Si(110) (A15 structure)", "metal_structure": "caesium chloride", "model": "A clean film on a clean face, at 0 K. It is strained to a common cell with at least six of its atoms to a layer, and never to a smaller one or a multiple of that, even where the two lattices match, so it usually meets the face at many different sites. The work of adhesion is the work to part them, or twice the metal's surface energy if that is less. The contact angle follows from it by the Young–Dupré equation.", "method": "r²SCAN+rVV10 with PAW at 450 eV, in the DFT code. The learned potential PET-MAD searched for the face's reconstruction and the film's placing, and DFT relaxed the lowest that it found, with the ceramic's lower half held and the film's outer layers rigid. There is no dipole correction. Each material's crystal and surface energy, and an insulator's band edges, were calculated once beforehand, and aren't among this design's timed runs.", "check_against_measurements": {"summary": "No measurement of wetting was found for these crystals, so the values are unchecked. On insulating oxides and halides, the same method's changes were 0.73 J/m² off, against 0.84 for predicting none.", "properties": {}}, "warnings": ["This face's ending names its highest atoms, or an ionic crystal's highest cation, which needn't make up its whole outer plane.", "The film is perfectly ordered, and none of its elements is let gather at a face. Its contact angle is only formal."], "work_of_adhesion_J_per_m2": 4.17, "work_to_part_J_per_m2": 4.17, "work_to_part_before_sides_relax_J_per_m2": 4.63, "work_to_part_by_PET_MAD_J_per_m2": 3.7, "given_back_as_sides_relax_J_per_m2": {"film": 0.31, "ceramic": 0.15}, "contact_angle_degrees": 57, "metal_surface_energy_J_per_m2": 2.7, "ceramic_surface_energy_mean_of_both_faces_J_per_m2": 3.19, "first_layer_above_highest_ceramic_atom_angstrom": 1.83, "first_layer_to_nearest_ceramic_atom": {"Al–Mo": {"least_angstrom": 2.78, "mean_angstrom": 2.99, "film_atoms": 8, "film_atoms_near_the_least": 4, "near_means_within_angstrom": 0.35}, "Al–Si": {"least_angstrom": 2.51, "mean_angstrom": 2.54, "film_atoms": 8, "film_atoms_near_the_least": 8, "near_means_within_angstrom": 0.35}, "Ru–Mo": {"least_angstrom": 2.74, "mean_angstrom": 2.84, "film_atoms": 8, "film_atoms_near_the_least": 7, "near_means_within_angstrom": 0.35}, "Ru–Si": {"least_angstrom": 2.28, "mean_angstrom": 2.42, "film_atoms": 8, "film_atoms_near_the_least": 7, "near_means_within_angstrom": 0.35}}, "in_the_top_angstrom_of_a_cell_of_the_bare_face": "2 Si and 2 Mo", "area_angstrom2": 100.8, "film_principal_strains": [0.0026, 0.0026], "angle_as_laid_between_film_shortest_in_plane_bond_and_face_shortest_repeat_degrees": 19.5, "k_mesh": [3, 2, 1], "crystals": ["Mo₃Si is indexed in Pm-3n, with a = 4.874 Å, as DFT relaxed it. It started from the Crystallography Open Database's entry 1539541, which PET-MAD relaxed first.", "RuAl is indexed in Pm-3m, with a = 2.977 Å, as DFT relaxed it. It started from the Crystallography Open Database's entry 1527371, which PET-MAD relaxed first."], "structure_relaxed_by_PET_MAD": {"cell_angstrom": [[-6.893, 4.874, 0.0], [-6.893, -9.748, 0.0], [0.0, 0.0, 28.342]], "elements": ["Mo", "Mo", "Mo", "Mo", "Mo", "Mo", "Mo", "Mo", "Mo", "Mo", "Mo", "Mo", "Mo", "Mo", "Mo", "Mo", "Mo", "Mo", "Si", "Si", "Si", "Si", "Si", "Si", "Mo", "Mo", "Mo", "Mo", "Mo", "Mo", "Mo", "Mo", "Mo", "Mo", "Mo", "Mo", "Mo", "Mo", "Mo", "Mo", "Mo", "Mo", "Si", "Si", "Si", "Si", "Si", "Si", "Mo", "Mo", "Mo", "Mo", "Mo", "Mo", "Mo", "Mo", "Mo", "Mo", "Mo", "Mo", "Mo", "Mo", "Mo", "Mo", "Mo", "Mo", "Si", "Si", "Si", "Si", "Si", "Si", "Al", "Al", "Al", "Al", "Al", "Al", "Al", "Al", "Ru", "Ru", "Ru", "Ru", "Ru", "Ru", "Ru", "Ru", "Al", "Al", "Al", "Al", "Al", "Al", "Al", "Al", "Ru", "Ru", "Ru", "Ru", "Ru", "Ru", "Ru", "Ru", "Al", "Al", "Al", "Al", "Al", "Al", "Al", "Al", "Ru", "Ru", "Ru", "Ru", "Ru", "Ru", "Ru", "Ru", "Al", "Al", "Al", "Al", "Al", "Al", "Al", "Al", "Ru", "Ru", "Ru", "Ru", "Ru", "Ru", "Ru", "Ru"], "positions_angstrom": [[-9.692, -2.466, 5.5], [-9.692, -7.34, 5.5], [-2.799, -2.466, 5.5], [-7.54, -4.854, 5.501], [-0.647, 0.02, 5.501], [-7.54, 0.02, 5.501], [-12.064, -3.655, 6.388], [-5.171, 1.219, 6.388], [-5.171, -3.655, 6.388], [-5.169, -6.092, 6.397], [-12.062, -6.092, 6.397], [-5.169, -1.218, 6.397], [-7.81, -2.436, 6.957], [-7.81, -7.31, 6.957], [-7.81, 2.439, 6.957], [-9.422, -4.875, 6.958], [-2.529, -0.001, 6.958], [-9.422, -0.001, 6.958], [-6.9, -4.874, 8.002], [-0.007, 0.001, 8.002], [-6.9, 0.001, 8.002], [-10.332, -2.438, 8.001], [-10.332, -7.312, 8.001], [-3.439, -2.438, 8.001], [-6.081, -7.311, 8.815], [-6.081, 2.437, 8.815], [-6.081, -2.437, 8.815], [-11.152, -4.874, 8.815], [-4.259, -0.0, 8.815], [-4.259, -4.874, 8.815], [-8.616, -3.656, 9.665], [-1.723, 1.218, 9.665], [-8.616, 1.218, 9.665], [-8.616, -1.218, 9.665], [-8.616, -6.093, 9.665], [-1.723, -1.218, 9.665], [-11.223, -2.439, 10.571], [-4.322, 2.449, 10.549], [-4.334, -2.45, 10.569], [-12.898, -4.86, 10.57], [-6.019, -0.01, 10.55], [-6.01, -4.871, 10.573], [-10.335, -4.857, 11.442], [-3.424, -0.001, 11.388], [-3.427, -4.878, 11.439], [-6.91, -7.304, 11.439], [-6.912, 2.444, 11.388], [-6.893, -2.451, 11.444], [-9.403, -2.438, 12.282], [-9.419, -7.285, 12.274], [-2.498, -2.467, 12.254], [-7.828, -4.873, 12.284], [-0.947, 0.031, 12.255], [-7.812, -0.026, 12.274], [-12.092, -3.654, 13.142], [-5.169, 1.218, 12.98], [-5.137, -3.66, 13.146], [-5.17, -6.094, 13.061], [-12.107, -6.081, 13.051], [-5.125, -1.234, 13.047], [-7.577, -2.436, 14.134], [-7.614, -7.323, 14.155], [-7.509, 2.429, 14.026], [-9.65, -4.87, 14.133], [-2.832, 0.008, 14.028], [-9.609, 0.012, 14.155], [-6.958, -4.884, 14.647], [-0.255, -0.054, 14.652], [-6.785, 0.055, 14.593], [-10.274, -2.424, 14.647], [-10.444, -7.362, 14.595], [-3.193, -2.384, 14.651], [-9.459, -1.184, 16.683], [-12.88, 1.289, 16.596], [-11.242, -3.719, 16.597], [-14.666, -1.247, 16.684], [-12.88, -6.147, 16.591], [-16.311, -3.674, 16.614], [-14.706, -8.504, 16.614], [-18.137, -6.03, 16.59], [-10.374, 1.206, 16.531], [-6.938, -1.224, 16.498], [-12.061, -1.217, 15.982], [-8.616, -3.654, 16.346], [-13.749, -3.638, 16.528], [-10.295, -6.083, 16.499], [-15.51, -6.09, 16.388], [-12.063, -8.526, 16.11], [-11.224, -0.014, 18.642], [-7.77, -2.445, 18.653], [-12.899, -2.42, 18.641], [-9.461, -4.864, 18.652], [-14.644, -4.895, 18.635], [-11.206, -7.334, 18.617], [-16.373, -7.288, 18.636], [-12.918, -9.723, 18.617], [-8.621, 0.017, 18.666], [-12.075, 2.462, 18.643], [-10.352, -2.442, 18.608], [-13.77, 0.008, 18.608], [-12.048, -4.896, 18.643], [-15.501, -2.453, 18.666], [-13.772, -7.322, 18.611], [-17.243, -4.86, 18.61], [-9.475, -1.22, 20.736], [-12.922, 1.217, 20.736], [-11.198, -3.657, 20.736], [-14.645, -1.22, 20.736], [-12.922, -6.094, 20.736], [-16.368, -3.657, 20.736], [-14.645, -8.531, 20.736], [-18.092, -6.094, 20.736], [-10.337, 1.217, 20.736], [-6.89, -1.22, 20.736], [-12.06, -1.22, 20.736], [-8.614, -3.657, 20.736], [-13.783, -3.657, 20.736], [-10.337, -6.094, 20.736], [-15.507, -6.094, 20.736], [-12.06, -8.531, 20.736], [-11.198, -0.001, 22.842], [-7.752, -2.438, 22.842], [-12.922, -2.438, 22.842], [-9.475, -4.875, 22.842], [-14.645, -4.875, 22.842], [-11.198, -7.312, 22.842], [-16.368, -7.312, 22.842], [-12.922, -9.749, 22.842], [-8.614, -0.001, 22.842], [-12.06, 2.436, 22.842], [-10.337, -2.438, 22.842], [-13.783, -0.001, 22.842], [-12.06, -4.875, 22.842], [-15.507, -2.438, 22.842], [-13.783, -7.312, 22.842], [-17.23, -4.875, 22.842]]}, "structure_relaxed_by_DFT": {"cell_angstrom": [[-6.893, 4.874, 0.0], [-6.893, -9.748, 0.0], [0.0, 0.0, 28.342]], "elements": ["Mo", "Mo", "Mo", "Mo", "Mo", "Mo", "Mo", "Mo", "Mo", "Mo", "Mo", "Mo", "Mo", "Mo", "Mo", "Mo", "Mo", "Mo", "Si", "Si", "Si", "Si", "Si", "Si", "Mo", "Mo", "Mo", "Mo", "Mo", "Mo", "Mo", "Mo", "Mo", "Mo", "Mo", "Mo", "Mo", "Mo", "Mo", "Mo", "Mo", "Mo", "Si", "Si", "Si", "Si", "Si", "Si", "Mo", "Mo", "Mo", "Mo", "Mo", "Mo", "Mo", "Mo", "Mo", "Mo", "Mo", "Mo", "Mo", "Mo", "Mo", "Mo", "Mo", "Mo", "Si", "Si", "Si", "Si", "Si", "Si", "Al", "Al", "Al", "Al", "Al", "Al", "Al", "Al", "Ru", "Ru", "Ru", "Ru", "Ru", "Ru", "Ru", "Ru", "Al", "Al", "Al", "Al", "Al", "Al", "Al", "Al", "Ru", "Ru", "Ru", "Ru", "Ru", "Ru", "Ru", "Ru", "Al", "Al", "Al", "Al", "Al", "Al", "Al", "Al", "Ru", "Ru", "Ru", "Ru", "Ru", "Ru", "Ru", "Ru", "Al", "Al", "Al", "Al", "Al", "Al", "Al", "Al", "Ru", "Ru", "Ru", "Ru", "Ru", "Ru", "Ru", "Ru"], "positions_angstrom": [[-9.692, -2.466, 5.5], [-9.692, -7.34, 5.5], [-2.799, -2.466, 5.5], [-7.54, -4.854, 5.501], [-0.647, 0.02, 5.501], [-7.54, 0.02, 5.501], [-12.064, -3.655, 6.388], [-5.171, 1.219, 6.388], [-5.171, -3.655, 6.388], [-5.169, -6.092, 6.397], [-12.062, -6.092, 6.397], [-5.169, -1.218, 6.397], [-7.81, -2.436, 6.957], [-7.81, -7.31, 6.957], [-7.81, 2.439, 6.957], [-9.422, -4.875, 6.958], [-2.529, -0.001, 6.958], [-9.422, -0.001, 6.958], [-6.9, -4.874, 8.002], [-0.007, 0.001, 8.002], [-6.9, 0.001, 8.002], [-10.332, -2.438, 8.001], [-10.332, -7.312, 8.001], [-3.439, -2.438, 8.001], [-6.081, -7.311, 8.815], [-6.081, 2.437, 8.815], [-6.081, -2.437, 8.815], [-11.152, -4.874, 8.815], [-4.259, -0.0, 8.815], [-4.259, -4.874, 8.815], [-8.616, -3.656, 9.665], [-1.723, 1.218, 9.665], [-8.616, 1.218, 9.665], [-8.616, -1.218, 9.665], [-8.616, -6.093, 9.665], [-1.723, -1.218, 9.665], [-11.216, -2.439, 10.554], [-4.315, 2.444, 10.527], [-4.322, -2.45, 10.55], [-12.91, -4.861, 10.55], [-6.024, -0.007, 10.528], [-6.018, -4.872, 10.554], [-10.331, -4.854, 11.416], [-3.427, -0.003, 11.361], [-3.434, -4.877, 11.426], [-6.906, -7.308, 11.426], [-6.912, 2.441, 11.361], [-6.902, -2.456, 11.415], [-9.408, -2.43, 12.284], [-9.414, -7.292, 12.265], [-2.487, -2.46, 12.25], [-7.824, -4.88, 12.284], [-0.959, 0.023, 12.25], [-7.819, -0.018, 12.265], [-12.1, -3.651, 13.161], [-5.169, 1.219, 12.985], [-5.134, -3.659, 13.158], [-5.17, -6.092, 13.073], [-12.118, -6.059, 13.039], [-5.115, -1.251, 13.039], [-7.576, -2.451, 14.066], [-7.671, -7.295, 14.157], [-7.486, 2.419, 14.011], [-9.656, -4.86, 14.066], [-2.853, 0.018, 14.01], [-9.561, -0.016, 14.158], [-6.942, -4.884, 14.639], [-0.255, -0.053, 14.623], [-6.765, 0.024, 14.576], [-10.29, -2.427, 14.639], [-10.467, -7.336, 14.575], [-3.192, -2.384, 14.623], [-9.473, -1.199, 16.667], [-12.896, 1.288, 16.576], [-11.226, -3.727, 16.576], [-14.65, -1.24, 16.668], [-12.876, -6.153, 16.565], [-16.307, -3.683, 16.574], [-14.708, -8.504, 16.575], [-18.14, -6.035, 16.566], [-10.377, 1.193, 16.476], [-6.966, -1.221, 16.481], [-12.062, -1.221, 16.035], [-8.614, -3.656, 16.302], [-13.745, -3.634, 16.477], [-10.264, -6.091, 16.48], [-15.508, -6.094, 16.326], [-12.061, -8.531, 16.088], [-11.232, -0.014, 18.605], [-7.781, -2.452, 18.615], [-12.892, -2.424, 18.605], [-9.449, -4.86, 18.615], [-14.635, -4.903, 18.591], [-11.208, -7.341, 18.58], [-16.381, -7.283, 18.591], [-12.915, -9.72, 18.58], [-8.627, 0.025, 18.622], [-12.082, 2.466, 18.592], [-10.349, -2.447, 18.574], [-13.774, 0.009, 18.574], [-12.041, -4.905, 18.591], [-15.496, -2.463, 18.622], [-13.779, -7.325, 18.569], [-17.237, -4.861, 18.57], [-9.476, -1.219, 20.685], [-12.923, 1.218, 20.685], [-11.199, -3.656, 20.685], [-14.646, -1.219, 20.685], [-12.923, -6.093, 20.685], [-16.369, -3.656, 20.685], [-14.646, -8.53, 20.685], [-18.092, -6.093, 20.685], [-10.338, 1.218, 20.685], [-6.891, -1.219, 20.685], [-12.061, -1.219, 20.685], [-8.614, -3.656, 20.685], [-13.784, -3.656, 20.685], [-10.338, -6.093, 20.685], [-15.508, -6.093, 20.685], [-12.061, -8.53, 20.685], [-11.199, -0.0, 22.79], [-7.753, -2.437, 22.79], [-12.923, -2.437, 22.79], [-9.476, -4.874, 22.79], [-14.646, -4.874, 22.79], [-11.199, -7.312, 22.79], [-16.369, -7.312, 22.79], [-12.923, -9.749, 22.79], [-8.614, -0.0, 22.79], [-12.061, 2.437, 22.79], [-10.338, -2.437, 22.79], [-13.784, -0.0, 22.79], [-12.061, -4.874, 22.79], [-15.508, -2.437, 22.79], [-13.784, -7.312, 22.79], [-17.231, -4.874, 22.79]]}, "run_times": ["search of a film's placings with PET-MAD (136 atoms): 142 s on 16 vCPUs (AMD EPYC).", "r²SCAN+rVV10 relaxation of a slab, 5 runs (64 to 136 atoms): 67 to 306 s each on 16 vCPUs (Intel Xeon)."]}